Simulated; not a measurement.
{"material": "amorphous Ga₀.₉Hf₀.₁O₁.₅₅ on InP", "family": "amorphous insulators on silicon, germanium and other cubic channels", "design": {"channel": "InP", "host": "Ga", "guest": "Hf", "share": 0.1, "nitrogen": 0}, "what": "one cell of amorphous Ga₀.₉Hf₀.₁O₁.₅₅", "formula": "Ga42Hf5O73", "method": "Quenched from the melt with the learned potential PET-MAD, which also gave the vibrations, and relaxed with its cell in r²SCAN (our DFT code). The gap with vibrations is from one snapshot, so its difference from the gap at rest is noisy. A gap is at Γ. It passes over one filled level for every 20 anions, and up to as many empty ones that are spread over fewer than ten atoms. The optical permittivity is from r²SCAN in VASP.", "check_against_measurements": {"summary": "This method failed its check, against internal photoemission from one group on 12 channels and photoemission from seven groups on silicon. Between channels, a change in the insulator's conduction edge over the channel's valence edge was 0.68 eV off (root mean square), where 0.5 was allowed and predicting no change gives 0.70. A change of insulator was 0.69 eV off for electrons, against 0.64, and 0.87 for holes, against 0.92. Without silica, both were about twice as far off as predicting no change. Against internal photoemission, the conduction edges of insulators other than silica lay 0.5 eV too low on silicon, on average, and 0.5 eV too high on germanium. Barriers for holes were 0.7 eV too high on average, and Al₂O₃'s and HfO₂'s on silicon 0.9 to 2.3 eV too high. Nine of the alloy channels weren't compared, SiGe among them. The channel's gap, which the barrier for electrons subtracts, is unchecked, as are the density, the permittivity and the bonds.", "properties": {}}, "caveats": ["By our own rule, a cell is partly crystallised if its cations' strongest Bragg peak is over half a perfect crystal's. Glassy ones have 0.15 to 0.4 of it, and some lie between.", "The hybrid's gaps of these glasses can miss those of real films by about 2 eV either way. Silica's is 9.9 eV against a measured 8.9 (Afanas'ev and Stesmans, 2000)."], "quench_ps": 15.0, "partly_crystallised": false, "density_g_cm3": 5.404, "optical_permittivity_zz": 3.383, "gap_ev": {"r2scan": 2.984, "hse06": 4.115, "dielectric_dependent_pbe0": 5.304, "dielectric_dependent_pbe0_with_vibrations": 5.041}, "cations": {"Ga": {"anions_around": 4.5, "median_bond_angstrom": 1.88}, "Hf": {"anions_around": 6.2, "median_bond_angstrom": 2.109}}, "largest_force_left_ev_angstrom": 0.03, "structure_from_learned_potential": {"lattice_angstrom": [[11.546, 0.0, 0.0], [0.0, 11.546, 0.0], [0.0, 0.0, 11.546]], "sites_fractional": [["Ga", 0.7819, 0.0758, 0.0187], ["O", 0.1712, 0.0778, 0.1382], ["Ga", 0.8272, 0.1759, 0.2914], ["O", 0.5368, 0.2016, 0.3446], ["O", 0.118, 0.1496, 0.4285], ["O", 0.9217, 0.0247, 0.0954], ["O", 0.0185, 0.6835, 0.001], ["Ga", 0.5519, 0.0732, 0.2537], ["O", 0.902, 0.9441, 0.3522], ["Ga", 0.0066, 0.023, 0.4475], ["O", 0.5685, 0.6499, 0.8364], ["Hf", 0.0358, 0.77, 0.6446], ["O", 0.6854, 0.65, 0.6459], ["O", 0.4393, 0.3055, 0.7416], ["Ga", 0.3239, 0.4136, 0.7444], ["O", 0.391, 0.9533, 0.9341], ["O", 0.8971, 0.6269, 0.3086], ["O", 0.3214, 0.8598, 0.1911], ["O", 0.7459, 0.8341, 0.748], ["O", 0.0433, 0.1512, 0.7156], ["O", 0.7179, 0.0626, 0.2685], ["O", 0.7523, 0.21, 0.0907], ["O", 0.6819, 0.4058, 0.6796], ["O", 0.1845, 0.9018, 0.787], ["O", 0.8482, 0.0721, 0.8649], ["Ga", 0.6021, 0.3473, 0.3046], ["Ga", 0.402, 0.6337, 0.4298], ["O", 0.0771, 0.8474, 0.1735], ["Ga", 0.2469, 0.8644, 0.4874], ["Ga", 0.1042, 0.7806, 0.8886], ["Ga", 0.8338, 0.9092, 0.8544], ["Hf", 0.8378, 0.46, 0.2526], ["Ga", 0.1988, 0.9521, 0.238], ["O", 0.1176, 0.6667, 0.7752], ["O", 0.3813, 0.7595, 0.7466], ["O", 0.2846, 0.528, 0.3908], ["Ga", 0.9257, 0.2095, 0.8346], ["Ga", 0.5554, 0.5528, 0.1831], ["O", 0.5656, 0.1486, 0.8843], ["O", 0.3679, 0.2084, 0.5371], ["O", 0.3171, 0.2002, 0.9927], ["Ga", 0.03, 0.1444, 0.1044], ["Ga", 0.5911, 0.9921, 0.6223], ["O", 0.5711, 0.3764, 0.4726], ["Ga", 0.5214, 0.7047, 0.6815], ["O", 0.4766, 0.6587, 0.2884], ["O", 0.9063, 0.1622, 0.4365], ["O", 0.8587, 0.4683, 0.0679], ["Ga", 0.1323, 0.7086, 0.1137], ["O", 0.8893, 0.7391, 0.557], ["Ga", 0.9217, 0.5985, 0.4666], ["O", 0.9753, 0.4219, 0.3483], ["O", 0.7803, 0.2956, 0.873], ["O", 0.3682, 0.792, 0.4195], ["Ga", 0.5235, 0.2321, 0.5007], ["Ga", 0.3458, 0.9133, 0.7832], ["Ga", 0.3723, 0.8365, 0.0406], ["Ga", 0.8359, 0.4491, 0.7104], ["Ga", 0.0199, 0.276, 0.3946], ["Ga", 0.9286, 0.9002, 0.1999], ["O", 0.3211, 0.0738, 0.3042], ["O", 0.0618, 0.6078, 0.5332], ["Ga", 0.751, 0.6961, 0.2927], ["Ga", 0.3948, 0.1549, 0.6901], ["Ga", 0.0835, 0.3, 0.6679], ["O", 0.7755, 0.7149, 0.9594], ["O", 0.5205, 0.813, 0.0997], ["O", 0.204, 0.7579, 0.5924], ["O", 0.8373, 0.4946, 0.5538], ["O", 0.1877, 0.5821, 0.1758], ["O", 0.2614, 0.0051, 0.5674], ["O", 0.0321, 0.9425, 0.5907], ["O", 0.2626, 0.1138, 0.773], ["O", 0.6613, 0.418, 0.1607], ["O", 0.3551, 0.5374, 0.8347], ["O", 0.0489, 0.2043, 0.9526], ["O", 0.2603, 0.3189, 0.2044], ["O", 0.1128, 0.3545, 0.5245], ["O", 0.4745, 0.438, 0.2724], ["Ga", 0.1743, 0.5022, 0.5042], ["O", 0.9487, 0.3439, 0.7393], ["Hf", 0.6156, 0.2871, 0.7967], ["Ga", 0.4565, 0.8184, 0.2743], ["Ga", 0.6824, 0.7951, 0.0689], ["O", 0.8463, 0.5659, 0.8177], ["O", 0.6794, 0.6483, 0.1571], ["Hf", 0.3133, 0.4766, 0.2148], ["Ga", 0.4465, 0.1019, 0.9703], ["O", 0.7274, 0.9728, 0.5364], ["O", 0.7611, 0.3168, 0.3257], ["O", 0.5527, 0.9338, 0.3252], ["O", 0.1403, 0.9224, 0.3831], ["O", 0.4532, 0.0069, 0.7091], ["O", 0.4932, 0.5992, 0.555], ["O", 0.2318, 0.7682, 0.9925], ["O", 0.2722, 0.516, 0.6314], ["O", 0.5683, 0.8355, 0.6046], ["Ga", 0.14, 0.0242, 0.6871], ["Ga", 0.7297, 0.9379, 0.3742], ["O", 0.435, 0.5454, 0.0736], ["O", 0.5856, 0.1608, 0.6296], ["Ga", 0.8871, 0.5974, 0.9757], ["O", 0.1908, 0.3362, 0.785], ["Ga", 0.7359, 0.803, 0.5793], ["O", 0.4631, 0.1129, 0.1293], ["Ga", 0.1987, 0.2089, 0.8881], ["Ga", 0.7293, 0.3564, 0.0232], ["Ga", 0.7265, 0.6794, 0.8069], ["Ga", 0.2662, 0.6513, 0.7218], ["O", 0.9716, 0.8375, 0.8121], ["O", 0.9689, 0.2265, 0.2249], ["O", 0.7254, 0.9314, 0.9815], ["O", 0.707, 0.7814, 0.415], ["O", 0.5911, 0.408, 0.9227], ["Ga", 0.4885, 0.5372, 0.9229], ["Hf", 0.6576, 0.5117, 0.5319], ["O", 0.7046, 0.5369, 0.3619], ["Ga", 0.3065, 0.1728, 0.1666], ["Ga", 0.2704, 0.1167, 0.4466], ["O", 0.7866, 0.8296, 0.1941]]}, "structure_after_r2scan": {"lattice_angstrom": [[11.508, 0.125, 0.073], [0.125, 11.61, 0.091], [0.073, 0.091, 11.475]], "sites_fractional": [["Ga", 0.7816, 0.0766, 0.0176], ["O", 0.1741, 0.0735, 0.1361], ["Ga", 0.8261, 0.1771, 0.2824], ["O", 0.5381, 0.2042, 0.3446], ["O", 0.1178, 0.1494, 0.4353], ["O", 0.9224, 0.0197, 0.0928], ["O", 0.0173, 0.6866, 0.0031], ["Ga", 0.5521, 0.0754, 0.2556], ["O", 0.9017, 0.9403, 0.3538], ["Ga", 0.0034, 0.023, 0.4472], ["O", 0.5663, 0.6512, 0.8394], ["Hf", 0.0332, 0.7715, 0.6457], ["O", 0.6832, 0.6507, 0.6467], ["O", 0.4379, 0.303, 0.7454], ["Ga", 0.3219, 0.4143, 0.746], ["O", 0.3907, 0.9521, 0.9352], ["O", 0.8962, 0.626, 0.31], ["O", 0.3228, 0.8581, 0.1924], ["O", 0.7394, 0.837, 0.7487], ["O", 0.0407, 0.1528, 0.7091], ["O", 0.7181, 0.0637, 0.2674], ["O", 0.7594, 0.2106, 0.0934], ["O", 0.6831, 0.4056, 0.6813], ["O", 0.1819, 0.9048, 0.7913], ["O", 0.8483, 0.0716, 0.8628], ["Ga", 0.6038, 0.3494, 0.3061], ["Ga", 0.4018, 0.6338, 0.4283], ["O", 0.0781, 0.8435, 0.1776], ["Ga", 0.2473, 0.8657, 0.4886], ["Ga", 0.1038, 0.7828, 0.8889], ["Ga", 0.8289, 0.9099, 0.8534], ["Hf", 0.8382, 0.4626, 0.2514], ["Ga", 0.1979, 0.9484, 0.2378], ["O", 0.1173, 0.6682, 0.7776], ["O", 0.3778, 0.7614, 0.7469], ["O", 0.2853, 0.5312, 0.389], ["Ga", 0.9255, 0.208, 0.8302], ["Ga", 0.5568, 0.5562, 0.1835], ["O", 0.5746, 0.1462, 0.8908], ["O", 0.3693, 0.2067, 0.5371], ["O", 0.3185, 0.1972, 0.99], ["Ga", 0.0305, 0.1365, 0.0994], ["Ga", 0.5918, 0.9924, 0.6273], ["O", 0.5736, 0.3756, 0.4757], ["Ga", 0.519, 0.7065, 0.6813], ["O", 0.4848, 0.6627, 0.2911], ["O", 0.9039, 0.1596, 0.4309], ["O", 0.8607, 0.4691, 0.0651], ["Ga", 0.1324, 0.7067, 0.1139], ["O", 0.8865, 0.7421, 0.5608], ["Ga", 0.9194, 0.607, 0.4694], ["O", 0.9775, 0.4147, 0.3373], ["O", 0.7809, 0.2945, 0.8737], ["O", 0.3686, 0.7921, 0.4199], ["Ga", 0.5258, 0.2323, 0.502], ["Ga", 0.3438, 0.915, 0.7846], ["Ga", 0.3727, 0.8337, 0.0412], ["Ga", 0.8354, 0.4516, 0.7104], ["Ga", 0.0193, 0.2708, 0.3881], ["Ga", 0.928, 0.897, 0.201], ["O", 0.3226, 0.0727, 0.3055], ["O", 0.0617, 0.6111, 0.5312], ["Ga", 0.7482, 0.6956, 0.2934], ["Ga", 0.3926, 0.1566, 0.6919], ["Ga", 0.0843, 0.3013, 0.6646], ["O", 0.7769, 0.7189, 0.9574], ["O", 0.5222, 0.8127, 0.0999], ["O", 0.2027, 0.7583, 0.593], ["O", 0.8375, 0.4982, 0.5526], ["O", 0.1878, 0.577, 0.1717], ["O", 0.2624, 0.0033, 0.569], ["O", 0.0302, 0.9429, 0.5918], ["O", 0.259, 0.1126, 0.7714], ["O", 0.6622, 0.4199, 0.1586], ["O", 0.3546, 0.5367, 0.8344], ["O", 0.0479, 0.2004, 0.9489], ["O", 0.2664, 0.3158, 0.2047], ["O", 0.114, 0.3569, 0.5204], ["O", 0.4762, 0.4422, 0.2757], ["Ga", 0.1742, 0.503, 0.5035], ["O", 0.9492, 0.3457, 0.7381], ["Hf", 0.6157, 0.285, 0.7981], ["Ga", 0.4596, 0.8213, 0.2759], ["Ga", 0.6837, 0.7965, 0.0693], ["O", 0.8456, 0.567, 0.8175], ["O", 0.6838, 0.6472, 0.1558], ["Hf", 0.3146, 0.4726, 0.2145], ["Ga", 0.45, 0.097, 0.9696], ["O", 0.7256, 0.972, 0.5359], ["O", 0.7631, 0.3182, 0.324], ["O", 0.554, 0.9348, 0.326], ["O", 0.1393, 0.9249, 0.3844], ["O", 0.4542, 0.0097, 0.7148], ["O", 0.4915, 0.6004, 0.5568], ["O", 0.2323, 0.768, 0.9934], ["O", 0.2706, 0.5167, 0.6314], ["O", 0.5637, 0.8385, 0.6048], ["Ga", 0.1373, 0.0243, 0.6858], ["Ga", 0.7302, 0.9376, 0.3734], ["O", 0.4349, 0.5476, 0.0754], ["O", 0.5883, 0.1609, 0.6325], ["Ga", 0.8892, 0.5994, 0.9737], ["O", 0.1899, 0.3349, 0.7834], ["Ga", 0.7312, 0.8034, 0.5797], ["O", 0.4645, 0.1093, 0.1287], ["Ga", 0.199, 0.2078, 0.8876], ["Ga", 0.7322, 0.3572, 0.0229], ["Ga", 0.7237, 0.6814, 0.8076], ["Ga", 0.266, 0.6524, 0.7202], ["O", 0.9679, 0.8368, 0.8112], ["O", 0.9736, 0.2176, 0.2217], ["O", 0.7231, 0.9348, 0.9832], ["O", 0.707, 0.7818, 0.4159], ["O", 0.5886, 0.406, 0.9223], ["Ga", 0.4872, 0.5366, 0.923], ["Hf", 0.6557, 0.5115, 0.5333], ["O", 0.7026, 0.5377, 0.3626], ["Ga", 0.307, 0.1688, 0.1655], ["Ga", 0.2718, 0.1171, 0.448], ["O", 0.7854, 0.8299, 0.1952]]}, "run_times": ["r²SCAN and HSE06 on the channel's crystal in our DFT code (8 atoms): 28 s on 16 vCPUs (AMD EPYC).", "melt, quench and vibrations of the glass with PET-MAD, 6 runs (120 atoms): 2,593 to 2,874 s each on 4 vCPUs (AMD EPYC).", "r²SCAN relaxation of the glass in our DFT code, 6 runs (120 atoms): 208 to 909 s each on 16 vCPUs (AMD EPYC, Intel Xeon).", "levels of the glass in our DFT code, once with HSE06 and twice with dielectric-dependent PBE0, 6 runs (120 atoms): 415 to 1,217 s each on 16 vCPUs (AMD EPYC, Intel Xeon).", "melt and quench of the insulator on the channel with PET-MAD, 10 runs (263 atoms): 613 to 1,457 s each on 16 vCPUs (AMD EPYC, Intel Xeon).", "r²SCAN relaxation of the stack in our DFT code, 10 runs (263 atoms): 248 to 883 s each on 16 vCPUs (AMD EPYC, Intel Xeon)."]}